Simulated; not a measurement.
{"formula": "K2U2PuTe6", "space_group": "C2/m", "property": "magnetic ground state among collinear orders", "method": {"name": "r²SCAN+rVV10", "program": "dft", "known_error": "On compounds of Ce, Yb and the actinides in our tests, it told rightly whether a magnet has a net moment or is an antiferromagnet in 29 of 41, and gave moments to 30 of 43 that have no magnetic order."}, "notes": ["The moments are spins alone, and a site's is that within a sphere whose radius is about 0.4 of its atom's shortest bond.", "A label such as Te1 counts that element's sites, in the structure's order.", "The values with spin–orbit coupling rest on a further run, with no atom moved and the spins started along c. All the others leave it out. A small change in an actinide's spin doesn't show that the coupling matters little.", "The polarisation is averaged over about 0.1 eV.", "A partly filled 5f shell has several states in r²SCAN, and a calculation can end in one that is up to 0.1 eV per atom above the lowest, with another gap and another ranking of the magnetic orders. In our tests, r²SCAN's volumes for metals with moments on uranium, plutonium or americium ran from 6% too small to 15% too large.", "The moments on uranium and plutonium are the spins alone, without the orbital moment, which opposes the spin and is usually as large or larger. The real moments on uranium and plutonium, and their order, may be quite different, and in many such metals they vanish. With five 5f electrons plutonium's real moment is about 1 μB at most, and with six it is zero, so a larger spin here doesn't mean a larger real moment.", "r²SCAN+rVV10 can give a metal moments that are too large, or that the real one lacks, and can choose the wrong order."], "caution": "Some of these results are doubtful; see the notes after them.", "values": {"magnetic_order": "ferromagnetic", "kind_of_order_is_decided_in_this_method": false, "net_moment_μB_per_formula_unit": 10.0, "magnetisation_T": 0.27, "site_moments_μB": {"U": 2.46, "Pu": 4.97, "Te1": -0.08, "Te2": -0.08}, "spin_polarisation_at_fermi_level_percent": 100, "whole_band_gap_of_the_insulating_spin_eV": 2.22, "with_spin_orbit": {"sizes_of_spin_moments_μB": {"U": 2.34, "Pu": 4.77}, "net_spin_moment_μB_per_formula_unit": 9.65}, "without_it_on_the_same_k_points": {"sizes_of_spin_moments_μB": {"U": 2.48, "Pu": 4.96}, "net_spin_moment_μB_per_formula_unit": 10.0}, "list_of_orders": [{"order": "parallel spins", "energy_meV_per_magnetic_atom": 0}, {"order": "spins opposed in none of the U–U pairs at 4.46 Å, none of the Pu–U pairs at 4.47 Å and all of the U–U pairs at 8.61 Å", "energy_meV_per_magnetic_atom": 2.1}, {"order": "spins opposed in all of the U–U pairs at 4.46 Å, 2/3 of the Pu–U pairs at 4.47 Å and none of the U–U pairs at 8.61 Å", "energy_meV_per_magnetic_atom": 19.5}, {"order": "Pu opposed to U (spins opposed in none of the U–U pairs at 4.46 Å, all of the Pu–U pairs at 4.47 Å and none of the U–U pairs at 8.61 Å)", "energy_meV_per_magnetic_atom": 51}]}, "structure": {"cell": {"a": 7.739, "b": 13.404, "c": 8.614, "beta": 107.18}, "sites": [["K", "4g", 0, 0.1656, 0], ["U", "4h", 0, 0.3328, 0.5], ["Pu", "2c", 0, 0, 0.5], ["Te", "4i", 0.2673, 0, 0.286], ["Te", "8j", 0.2418, 0.1661, 0.715]], "relaxed_in": "r²SCAN+rVV10", "starting_structure": "a calculated one from the Alexandria database"}, "ground_state": {"method": "r²SCAN+rVV10", "program": "dft", "energy_above_hull_meV_per_atom": 32}, "notes_on_the_results": {"notes": ["By their coarse meshes of k-points, the list's energies can be several meV off.", "The magnetic order is undecided, since the lowest states are too close to rank with confidence. One of them has opposed spins and no net moment, and the values are for another.", "This is the lowest state found from 14 collinear starts. The list's distances and energies, per U or Pu atom, are from rougher runs with fewer k-points, on the structure relaxed from parallel spins. With the two compared states relaxed and with the full k-points, the best other state lies within 0.1 meV per U or Pu atom of it. The list leaves out further states, from +31 up.", "It is a half-metal, with its gap in the minority spin. DFT can miss strong correlation in the 5f bands of uranium and plutonium, so the real states at the Fermi level may be quite different."]}}